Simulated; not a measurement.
{"formula": "BeSiAsP", "space_group": "I2_12_12_1", "property": "surface energy and band edges", "of": {"face": "(0 0 1)", "termination": "half a plane of As, with BeSi at 1.35 Å beneath it as cut"}, "method": {"name": "r²SCAN on a slab, with HSE06 for the band edges that are marked so", "program": "dft", "known_error": "In our tests on ten faces, ionisation energies were on average 0.4 eV off in HSE06 and 0.8 in r²SCAN, and up to 1.1 and 1.7 too low (MgO), and seven faces' affinities 0.3 and 0.4 eV off on average, and up to 0.9 and 1.2; the surface energy is untested."}, "notes": ["The band edges are the crystal's own, and leave out the face's states in the gap.", "The cut leaves half of one plane on each side, and a face that ends in a whole plane can have very different values.", "The cut breaks 7.3 Be–As (2.24 Å) and 7.3 Si–As (2.34 Å) bonds per nm², for the two new faces together.", "The slab is bare and stoichiometric. A learned potential (PET-OMat) chose its cut and starting positions, from which r²SCAN relaxed it, with its middle held. A reconstruction may have been missed.", "The remaining notes are on the crystal's structure and ground state.", "The gap in r²SCAN is typically 20 to 30% too narrow, by our tests."], "values": {"surface_energy_J_per_m2": 1.29, "ionisation_energy_eV": 5.77, "electron_affinity_eV": 4.61, "ionisation_energy_hse06_eV": 6.02, "electron_affinity_hse06_eV": 4.49, "gap_at_face_eV": 0.7, "empty_surface_states_below_conduction_bottom_eV": 0.46, "tensile_surface_stress_averaged_over_directions_N_per_m": 1.5, "outer_atoms_move_out_from_slab_middle_A": {"As": 0.06}}, "structure": {"cell": {"a": 5.221, "b": 5.233, "c": 10.416}, "sites": [["Be", "4c", 0, 0.25, 0.119], ["Si", "4c", 0, 0.25, 0.6213], ["As", "4a", 0.7692, 0, 0.25], ["P", "4b", 0.25, 0.0107, 0]], "relaxed_in": "r²SCAN", "starting_structure": "a calculated one from the Open Quantum Materials Database", "slab": {"atoms": 64, "thickness_A": 20.8, "surface_cell": {"a": 5.23, "b": 10.44, "gamma": 90.0}}}, "ground_state": {"method": "r²SCAN", "program": "dft", "energy_above_hull_meV_per_atom": 8, "magnetic_order": "none"}, "run_times": {"this_property": ["The learned potential PET-OMat, first guess at the structure, which DFT may not use (8 atoms): 10 s on 4 vCPUs (Intel Xeon).", "The learned potential PET-OMat, screening and relaxations of candidate slabs, 3 runs (at most 128 atoms): from 44 s (1 face) to 3.3 min (14 faces) on 16 vCPUs (AMD EPYC), summing to 5.1 min.", "r²SCAN single point, 27 runs: from 8 s (24 atoms, 16 k-points, cell with vacuum) to 2.6 min (80 atoms, 54 k-points, cell with vacuum) on 16 vCPUs (AMD EPYC), summing to 19 min.", "r²SCAN single point, 8 runs: from 8 s (8 atoms, 96 k-points) to 30 s (16 atoms, 144 k-points) on 4 vCPUs (AMD EPYC), summing to 2.1 min.", "r²SCAN relaxation in a fixed cell, 11 runs (cell with vacuum): from 16 s (24 atoms, 9 k-points, 6 steps) to 94 s (40 atoms, 42 k-points, 7 steps) on 16 vCPUs (AMD EPYC), summing to 7.2 min.", "r²SCAN single point with band energies, 4 runs (cell with vacuum): from 51 s (40 atoms, 25 k-points, bands at 20 k-points) to 92 s (80 atoms, 18 k-points, bands at 18 k-points) on 16 vCPUs (AMD EPYC), summing to 5.2 min.", "r²SCAN single point with band energies, 2 runs (8 atoms, bands at 1 k-point): 6 s (48 k-points) and 8 s (5×5×5 k-mesh) on 4 vCPUs (AMD EPYC).", "HSE06 single point with band energies, 2 runs (8 atoms, 5×5×5 k-mesh): 11 s (bands at 1 k-point) and 13 s (bands at 2 k-points) on 16 vCPUs (AMD EPYC).", "HSE06 single point, 5 runs (cell with vacuum): from 27 s (24 atoms, 9 k-points) to 2.2 min (48 atoms, 8 k-points) on 16 vCPUs (AMD EPYC), summing to 6.5 min.", "Together these used 12 vCPU-hours.", "These runs were for 6 cuts of its faces together."]}}